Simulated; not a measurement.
{"series": "Core levels after adsorption of the hydrides of group 15 on amorphous Al₂O₃ with 7.2 OH per nm²", "what_changes": "the element", "about": "These values are gathered from the members' own records, and the series may have further members that aren't given here. A pair of members is compared in the methods that have both. The methods disagree on it if two put it in opposite orders, each by more than any stated margin, and it's otherwise too close to tell if one is within that margin. Signs are counted likewise. A percentage is null where the mean size is within the margin. Agreement between methods doesn't show that they're right.", "quantities": [{"quantity": "shift of the named atom's line from the free molecule's, in eV", "methods_and_checks": ["Plane-wave PAW DFT in VASP 6.6.1, as the difference of total energies with and without a core hole, corrected on a surface for the hole's periodic images. Each functional takes the same structure, which r²SCAN+rVV10 in our DFT code relaxed, mostly from a learned potential's proposal. Each element's binding energies are tied to one measured line, so the functionals' agreement on their size shows little, and it's their changes between members that test them. The runs have a frozen core, and on our test molecules r²SCAN's 2p shifts of Al, Si, P and S were on average 6 to 7% larger than all-electron PySCF's, by up to 0.6 eV, and some metals' were off by as large a share or more. A small shift whose initial- and final-state parts nearly cancel can be off by a larger one. A member with unlike atoms of an element gives the sort that its note names. Unless the quantity names an element, that atom can be of another element from one member to the next, as the one that binds comes first. Outside metals each face has its own zero, its vacuum level, so a change of binding energy between faces includes that of their potentials, and spectra wouldn't show it as it stands. Members can differ in their site and coverage, and their own records have the known errors."], "members": [{"member": "NH3", "note": "1s of N in NH3, bonded to 3 H, and to Al of the surface; counted from free NH3's N bonded to 3 H", "r²SCAN": 1.2, "HSE06": 1.26, "PBEsol": 1.09}, {"member": "PH3", "note": "2p3/2 of P in PH3, bonded to 3 H, and to Al of the surface; counted from free PH3's P bonded to 3 H; its sort is unchecked against measurements", "r²SCAN": 0.09, "HSE06": 0.14, "PBEsol": -0.02}], "agreement": {"margin": 0.1, "all methods": {"on_each_member's_sign": {"agree": 1, "disagree": 0, "too_close_to_tell": 1}, "on_each_pair's_order": {"agree": 1, "disagree": 0}}, "HSE06 against r²SCAN": {"on_each_member's_sign": {"agree": 1, "disagree": 0, "too_close_to_tell": 1}, "on_each_pair's_order": {"agree": 1, "disagree": 0}, "mean_difference": 0.055, "mean_absolute_difference_as_percent_of_the_mean_size": 8.5, "mean_absolute_difference_in_changes_between_members_as_percent_of_their_mean_size": 0.9}, "PBEsol against r²SCAN": {"on_each_member's_sign": {"agree": 1, "disagree": 0, "too_close_to_tell": 1}, "on_each_pair's_order": {"agree": 1, "disagree": 0}, "mean_difference": -0.11, "mean_absolute_difference_as_percent_of_the_mean_size": 17.1, "mean_absolute_difference_in_changes_between_members_as_percent_of_their_mean_size": 0.0}}}, {"quantity": "shift from the substrate's own line, of a surface atom that the species has changed, in eV", "methods_and_checks": ["Plane-wave PAW DFT in VASP 6.6.1, as the difference of total energies with and without a core hole, corrected on a surface for the hole's periodic images. Each functional takes the same structure, which r²SCAN+rVV10 in our DFT code relaxed, mostly from a learned potential's proposal. Each element's binding energies are tied to one measured line, so the functionals' agreement on their size shows little, and it's their changes between members that test them. The runs have a frozen core, and on our test molecules r²SCAN's 2p shifts of Al, Si, P and S were on average 6 to 7% larger than all-electron PySCF's, by up to 0.6 eV, and some metals' were off by as large a share or more. A small shift whose initial- and final-state parts nearly cancel can be off by a larger one. A member with unlike atoms of an element gives the sort that its note names. Unless the quantity names an element, that atom can be of another element from one member to the next, as the one that binds comes first. Outside metals each face has its own zero, its vacuum level, so a change of binding energy between faces includes that of their potentials, and spectra wouldn't show it as it stands. Members can differ in their site and coverage, and their own records have the known errors."], "members": [{"member": "NH3", "note": "2p3/2 of surface Al bonded to 5 O, and to N of the species", "r²SCAN": 0.65, "HSE06": 0.65, "PBEsol": 0.62}, {"member": "PH3", "note": "2p3/2 of surface Al bonded to 5 O, and to P of the species; its sort is unchecked against measurements", "r²SCAN": 0.64, "HSE06": 0.66, "PBEsol": 0.63}], "agreement": {"margin": 0.1, "all methods": {"on_each_member's_sign": {"agree": 2, "disagree": 0}, "on_each_pair's_order": {"agree": 0, "disagree": 0, "too_close_to_tell": 1}}, "HSE06 against r²SCAN": {"on_each_member's_sign": {"agree": 2, "disagree": 0}, "on_each_pair's_order": {"agree": 0, "disagree": 0, "too_close_to_tell": 1}, "mean_difference": 0.01, "mean_absolute_difference_as_percent_of_the_mean_size": 1.6, "mean_absolute_difference_in_changes_between_members_as_percent_of_their_mean_size": null}, "PBEsol against r²SCAN": {"on_each_member's_sign": {"agree": 2, "disagree": 0}, "on_each_pair's_order": {"agree": 0, "disagree": 0, "too_close_to_tell": 1}, "mean_difference": -0.02, "mean_absolute_difference_as_percent_of_the_mean_size": 3.1, "mean_absolute_difference_in_changes_between_members_as_percent_of_their_mean_size": null}}}]}